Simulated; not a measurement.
{"material": "amorphous SiO₂/largely crystalline HfO₂ with an oxide layer of 75% Gd and 25% Dy", "family": "dipole layers between amorphous silica and largely crystalline hafnia", "design": {"dopant": "Dy", "codopant": "Gd", "share": 75}, "added_cations_1e14_per_cm2": {"Dy": 1.81, "Gd": 5.44}, "method": "Learned potentials made this structure. NEP89 quenched the two films, and PET-MAD relaxed them, and then, with every mass set to 25 u, melted the middle of the stack at 5000 K, held it at 3200 K for 4.5 ps, cooled it to 1400 K in 9 ps and then to 100 K, and relaxed it. r²SCAN in VASP at 420 eV (PAW, Γ point, dipole correction) then relaxed it for up to 12 steps, towards 0.12 eV/Å. Atoms tagged 0 stayed where the potentials put them, and those tagged 2 moved as one body. A threshold shift is the vacuum step of a blank, which is the same stack with a layer of HfO₂, less this stack's. The learned potential is poor for open 4f shells, so it melted Y in place of Dy, and only the DFT relaxation tells the two apart. There Dy is trivalent, with its 4f electrons held in the core, so their levels are left out of the gap. The learned potential is poor for open 4f shells, so it melted Y in place of Gd, and only the DFT relaxation tells the two apart. There Gd is trivalent, with its 4f electrons held in the core, so their levels are left out of the gap. Our DFT code has no PAW file of Eu, Gd or Yb with 4f in the core, so VASP calculated these cells. The undoped ones are our DFT code's.", "check_against_measurements": "This method missed its check: for six elements, differences between mean shifts were 0.32 V off, where 0.25 was allowed and predicting no change gives 0.44. That supports a large change's direction, and not its size. The other quantities are unchecked. Measured with Dy alone, in other stacks: about −0.25 V from a 1 nm cap, of which an unknown share reached the interface (Van Elshocht et al., Journal of Vacuum Science and Technology B 27, 209, 2009). Measured with Gd alone, in other stacks: about −0.35 V from a cap of unknown dose, though +0.11 V without the gate's silicon overlayer (Caraveo-Frescas et al., Applied Physics Letters, 2012).", "limits": "There is no silicon channel, gate metal or fixed charge, and the layer was put at the interface by hand. The potentials have no explicit long-range electrostatics. PET-MAD's energies favour large dipoles more than r²SCAN's do, so it probably exaggerates differences between layers. The slab's free faces can set its gap. The melt's height is fixed by an assumed volume for each oxide, which the added thickness mostly repeats.", "note": "This is one small glass. Its step scatters from glass to glass by 0.6 to 1.2 V, depending on the layer, so only the mean of many is a prediction. A state's shares are of its weight inside VASP's PAW spheres, and another division would give other shares.", "caution": "Some of these results are doubtful; see the notes after them.", "zero_of_the_shifts": "The blank only adds HfO₂ to HfO₂, which should shift nothing, yet its vacuum step lies 0.26 ± 0.05 V from that of the stack with no layer, for an unknown cause. So the zero of these shifts is unsure by about that much, and those from the blank were mostly more negative than the measured ones.", "threshold_shift_of_all_cells_V": {"mean": -0.475, "standard_error": 0.069, "cells": 128, "mean_from_the_stack_with_no_layer": -0.21}, "r2SCAN": {"vacuum_step_hafnia_less_silica_eV": -0.633, "slab_gap_eV": 3.686, "highest_filled_state_shares": {"Si": 0.0, "O": 0.9, "Hf": 0.05, "Dy": 0.01, "Gd": 0.04}, "lowest_empty_state_shares": {"Si": 0.0, "O": 0.15, "Hf": 0.85, "Dy": 0.0, "Gd": 0.0}, "threshold_shift_V": -0.895, "largest_force_left_eV_per_angstrom": 0.245, "dopants": {"Dy": {"effective_coordination_number": 4.81, "oxygen_bond_angstrom": 2.225, "share_of_its_oxygens_on_Si": 0.6, "share_of_its_oxygens_on_Hf": 0.3}, "Gd": {"effective_coordination_number": 5.19, "oxygen_bond_angstrom": 2.293, "share_of_its_oxygens_on_Si": 0.44, "share_of_its_oxygens_on_Hf": 0.59}}, "Si_O_Si_bridges": 41, "oxygens_on_one_Si": 14, "O_O_bonds": 0}, "structure_from_the_learned_potentials": {"cell_angstrom": [10.5, 10.5, 29.0], "elements": "Si O O O O O O O O O Si O Si O O Si Si Si O O O O Si O O O O O Si O O Si O O O Si Si O O O O O O O O Si O Si O O Si Si Si O Si Si Si Si O O Si O O Si O O O Si O O Si O O O Hf Hf Hf O O Hf Hf O O O O Hf O O O Hf O O Hf O O O Hf O O Hf Hf Hf O Hf O O O O Hf O Hf O O O Hf Hf O O O O Hf O Hf O Hf O O O O Hf O O O O O O O Hf O O O O Hf Hf Dy Gd O Gd O O O O O O Gd Gd O O O Gd Gd O O Dy", "tags": "10111111100010110000100100100100111111000100100010111111100011001100011121121111111122221112121212122121122122222111212221212212122211211121122211111111111111111111", "positions_angstrom": [[6.917, 4.292, 11.443], [1.604, 3.578, 8.489], [9.063, 1.663, 9.341], [10.486, 3.42, 10.562], [7.738, 5.647, 11.901], [8.066, 9.726, 9.705], [7.051, 0.353, 11.946], [6.02, 4.615, 10.104], [5.456, 9.37, 10.518], [5.848, 6.997, 8.852], [1.526, 3.075, 6.956], [8.261, 9.441, 5.225], [9.302, 2.364, 10.754], [1.726, 1.472, 6.891], [9.965, 6.94, 11.704], [0.979, 6.901, 11.035], [8.939, 3.014, 5.871], [4.393, 4.19, 6.898], [9.164, 0.213, 7.348], [5.529, 4.785, 5.84], [3.962, 1.065, 10.238], [5.599, 0.946, 6.054], [9.341, 0.075, 5.73], [9.673, 2.519, 15.71], [7.541, 5.536, 7.409], [2.897, 3.779, 6.292], [4.129, 2.207, 12.66], [0.413, 10.182, 5.468], [8.28, 0.438, 8.668], [8.11, 4.463, 14.685], [4.138, 5.215, 8.131], [7.196, 8.347, 5.857], [1.405, 5.457, 10.464], [7.514, 8.19, 11.616], [0.617, 10.31, 10.144], [0.49, 0.218, 11.748], [1.454, 9.201, 9.321], [4.078, 6.176, 10.742], [1.435, 9.415, 7.708], [3.192, 10.084, 5.82], [8.231, 4.339, 5.168], [9.803, 1.321, 11.862], [5.116, 2.912, 7.594], [6.744, 0.899, 8.383], [8.414, 6.731, 9.583], [7.1, 5.345, 5.85], [7.702, 2.66, 6.895], [7.386, 6.855, 8.353], [2.986, 9.174, 9.936], [7.171, 6.848, 5.169], [1.398, 3.93, 10.042], [4.955, 5.754, 9.48], [3.161, 1.795, 11.463], [6.071, 3.895, 12.74], [4.289, 10.097, 9.637], [8.435, 6.933, 11.189], [7.053, 9.608, 10.98], [1.708, 10.411, 6.452], [7.702, 8.119, 7.387], [9.097, 1.572, 5.079], [2.395, 6.135, 15.095], [5.279, 6.439, 13.159], [4.488, 10.1, 8.049], [6.295, 1.896, 7.192], [0.857, 7.762, 9.661], [1.936, 0.934, 12.019], [5.653, 8.899, 5.875], [4.717, 10.113, 6.44], [10.487, 3.394, 6.382], [3.241, 7.402, 14.619], [8.151, 3.134, 15.569], [2.65, 3.276, 10.905], [4.668, 5.982, 23.92], [0.534, 4.254, 18.258], [4.27, 7.625, 19.882], [6.107, 9.485, 22.394], [1.657, 2.104, 18.548], [2.633, 0.326, 18.911], [2.561, 8.038, 18.93], [9.489, 0.629, 19.861], [9.35, 7.759, 19.73], [4.91, 9.643, 13.818], [5.722, 2.461, 20.365], [5.665, 6.063, 20.276], [2.227, 5.984, 23.869], [0.857, 2.484, 22.388], [9.919, 9.483, 23.92], [4.992, 0.734, 22.102], [2.779, 4.714, 14.368], [7.011, 6.09, 14.192], [0.227, 9.479, 20.247], [10.241, 7.734, 22.106], [6.866, 2.441, 18.563], [4.994, 7.732, 22.107], [0.196, 9.587, 12.785], [10.243, 4.234, 22.104], [1.413, 9.413, 17.721], [2.227, 2.484, 23.862], [0.149, 0.688, 18.146], [8.773, 4.232, 23.497], [6.11, 2.483, 22.399], [4.51, 4.263, 19.994], [9.919, 5.983, 23.92], [6.755, 9.493, 18.433], [7.975, 7.865, 18.255], [4.993, 4.232, 22.106], [2.268, 0.731, 21.907], [8.072, 0.734, 18.2], [0.858, 5.984, 22.394], [2.227, 9.487, 23.867], [3.52, 4.231, 23.495], [7.478, 2.486, 23.876], [7.521, 4.229, 21.913], [10.494, 9.389, 16.045], [1.598, 6.232, 18.539], [9.769, 4.25, 19.893], [7.52, 0.739, 21.913], [5.599, 4.116, 18.39], [7.52, 7.733, 21.912], [4.668, 9.482, 23.918], [3.521, 0.732, 23.492], [6.815, 9.662, 16.462], [6.107, 5.982, 22.396], [3.236, 5.735, 19.61], [3.522, 7.732, 23.496], [7.477, 9.487, 23.867], [8.228, 9.529, 20.003], [2.27, 4.235, 21.908], [0.467, 5.997, 20.309], [8.772, 7.733, 23.496], [9.921, 2.482, 23.917], [10.241, 0.733, 22.102], [0.457, 2.396, 20.283], [2.069, 2.496, 16.727], [4.668, 2.481, 23.921], [0.186, 7.653, 18.193], [5.227, 9.485, 20.261], [4.264, 0.855, 19.937], [7.478, 5.984, 23.869], [8.477, 2.662, 19.761], [3.265, 2.701, 19.657], [2.27, 7.733, 21.912], [0.858, 9.484, 22.392], [8.773, 0.733, 23.497], [4.032, 8.035, 12.476], [5.865, 1.087, 13.512], [7.966, 3.127, 11.162], [0.875, 3.936, 15.893], [2.905, 9.346, 16.566], [6.147, 6.521, 15.911], [8.543, 5.718, 19.451], [7.306, 1.811, 15.084], [2.399, 5.805, 16.729], [8.343, 7.465, 14.186], [4.796, 8.573, 15.823], [4.023, 4.641, 12.561], [5.506, 0.856, 18.401], [5.297, 7.896, 18.196], [0.765, 6.162, 14.898], [8.888, 0.303, 16.209], [6.782, 6.031, 17.947], [7.701, 3.572, 17.093], [1.95, 7.377, 12.196], [10.383, 8.037, 14.215]]}, "structure_after_r2SCAN": {"cell_angstrom": [10.5, 10.5, 29.0], "elements": "Si O O O O O O O O O Si O Si O O Si Si Si O O O O Si O O O O O Si O O Si O O O Si Si O O O O O O O O Si O Si O O Si Si Si O Si Si Si Si O O Si O O Si O O O Si O O Si O O O Hf Hf Hf O O Hf Hf O O O O Hf O O O Hf O O Hf O O O Hf O O Hf Hf Hf O Hf O O O O Hf O Hf O O O Hf Hf O O O O Hf O Hf O Hf O O O O Hf O O O O O O O Hf O O O O Hf Hf Dy Gd O Gd O O O O O O Gd Gd O O O Gd Gd O O Dy", "tags": "10111111100010110000100100100100111111000100100010111111100011001100011121121111111122221112121212122121122122222111212221212212122211211121122211111111111111111111", "positions_angstrom": [[6.858, 4.218, 11.416], [1.604, 3.578, 8.489], [9.11, 1.656, 9.296], [10.22, 3.703, 10.372], [7.771, 5.523, 11.796], [8.062, 9.761, 9.746], [7.063, 0.238, 12.086], [5.853, 4.593, 10.17], [5.439, 9.43, 10.515], [5.848, 6.997, 8.852], [1.526, 3.075, 6.956], [8.261, 9.441, 5.225], [9.255, 2.448, 10.668], [1.726, 1.472, 6.891], [9.937, 6.884, 11.635], [0.937, 6.903, 10.96], [8.939, 3.014, 5.871], [4.393, 4.19, 6.898], [9.164, 0.213, 7.348], [5.529, 4.785, 5.84], [3.817, 1.051, 10.163], [5.599, 0.946, 6.054], [9.341, 0.075, 5.73], [9.486, 2.244, 15.529], [7.541, 5.536, 7.409], [2.897, 3.779, 6.292], [4.125, 2.192, 12.524], [0.413, 10.182, 5.468], [8.28, 0.438, 8.668], [8.155, 4.339, 14.612], [4.138, 5.215, 8.131], [7.196, 8.347, 5.857], [1.475, 5.452, 10.503], [7.436, 8.102, 11.528], [0.606, 10.284, 10.141], [0.434, 0.222, 11.735], [1.433, 9.173, 9.308], [3.974, 6.265, 10.652], [1.435, 9.415, 7.708], [3.192, 10.084, 5.82], [8.231, 4.339, 5.168], [9.97, 1.542, 11.778], [5.116, 2.912, 7.594], [6.744, 0.899, 8.383], [8.43, 6.698, 9.547], [7.1, 5.345, 5.85], [7.702, 2.66, 6.895], [7.386, 6.855, 8.353], [2.974, 9.115, 9.907], [7.171, 6.848, 5.169], [1.269, 3.947, 10.019], [4.907, 5.788, 9.462], [3.05, 1.716, 11.443], [6.089, 3.93, 12.793], [4.248, 10.087, 9.623], [8.402, 6.874, 11.155], [7.038, 9.582, 11.013], [1.708, 10.411, 6.452], [7.702, 8.119, 7.387], [9.097, 1.572, 5.079], [2.276, 5.902, 14.864], [5.306, 6.416, 12.969], [4.488, 10.1, 8.049], [6.295, 1.896, 7.192], [0.813, 7.72, 9.562], [1.952, 0.741, 12.098], [5.653, 8.899, 5.875], [4.717, 10.113, 6.44], [10.487, 3.394, 6.382], [3.183, 7.101, 14.337], [8.039, 3.029, 15.52], [2.362, 3.134, 10.944], [4.38, 5.74, 23.572], [0.333, 4.025, 17.934], [4.085, 7.369, 19.566], [5.819, 9.243, 22.046], [1.433, 1.886, 18.214], [2.422, 0.119, 18.566], [2.382, 7.786, 18.661], [9.285, 0.408, 19.551], [9.182, 7.536, 19.424], [4.722, 9.52, 13.681], [5.503, 2.216, 20.019], [5.456, 5.792, 19.941], [1.939, 5.742, 23.521], [0.569, 2.242, 22.04], [9.631, 9.242, 23.572], [4.704, 0.493, 21.754], [2.654, 4.471, 14.148], [6.98, 5.913, 14.008], [0.05, 9.256, 19.918], [9.953, 7.492, 21.758], [6.669, 2.202, 18.27], [4.706, 7.491, 21.759], [-0.146, 9.651, 12.716], [9.955, 3.993, 21.756], [1.257, 9.164, 17.468], [1.939, 2.242, 23.514], [-0.064, 0.463, 17.833], [8.485, 3.99, 23.149], [5.822, 2.242, 22.051], [4.296, 4.002, 19.646], [9.631, 5.741, 23.572], [6.594, 9.258, 18.159], [7.824, 7.665, 17.94], [4.705, 3.991, 21.758], [1.98, 0.49, 21.559], [7.874, 0.506, 17.944], [0.57, 5.743, 22.046], [1.939, 9.246, 23.519], [3.233, 3.989, 23.147], [7.19, 2.244, 23.528], [7.233, 3.987, 21.565], [10.403, 9.155, 15.825], [1.41, 5.993, 18.266], [9.553, 4.003, 19.547], [7.232, 0.497, 21.565], [5.366, 3.821, 18.039], [7.232, 7.492, 21.564], [4.38, 9.241, 23.57], [3.233, 0.49, 23.144], [6.648, 9.468, 16.192], [5.819, 5.74, 22.048], [3.047, 5.492, 19.322], [3.234, 7.49, 23.148], [7.189, 9.245, 23.519], [8.06, 9.294, 19.715], [1.983, 3.993, 21.56], [0.275, 5.731, 19.986], [8.484, 7.491, 23.148], [9.633, 2.24, 23.569], [9.953, 0.491, 21.754], [0.233, 2.171, 19.945], [1.906, 2.306, 16.42], [4.38, 2.239, 23.573], [0.02, 7.406, 17.908], [5.023, 9.252, 19.938], [4.054, 0.615, 19.574], [7.19, 5.743, 23.521], [8.254, 2.42, 19.504], [3.05, 2.457, 19.313], [1.982, 7.491, 21.564], [0.57, 9.242, 22.044], [8.485, 0.491, 23.149], [3.969, 7.978, 12.302], [5.693, 0.943, 13.581], [7.792, 2.976, 11.062], [0.661, 3.731, 15.548], [2.737, 9.027, 16.311], [6.032, 6.256, 15.678], [8.375, 5.535, 19.233], [7.001, 1.804, 15.187], [2.262, 5.602, 16.487], [8.306, 7.292, 13.984], [4.678, 8.281, 15.612], [3.989, 4.612, 12.437], [5.309, 0.617, 18.075], [5.146, 7.657, 17.922], [0.667, 5.969, 14.599], [8.761, 0.066, 15.934], [6.653, 5.757, 17.72], [7.702, 3.543, 17.052], [1.817, 7.555, 12.106], [10.338, 7.898, 13.992]]}, "notes_on_the_results": {"known_limit": "Where our DFT code holds a lanthanide's 4f shell in the core, it uses pslibrary's PAW files with an added f projector. That projector was set by agreement with VASP, so a repeat in VASP isn't wholly independent. "}, "run_times": ["melt and quench of 2 cells with the learned potential PET-MAD, 64 runs (164 atoms): 1,963 to 4,196 s each on 4 vCPUs (AMD EPYC, Intel Xeon).", "r²SCAN relaxation in VASP, 128 runs (164 atoms): 984 to 3,728 s each on 16 vCPUs (AMD EPYC, Intel Xeon).", "HSE06 single point in VASP, 4 runs (164 atoms): 1,331 to 1,927 s each on 16 vCPUs (AMD EPYC, Intel Xeon)."]}